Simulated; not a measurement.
{"material": "amorphous Ta₀.₆Zr₀.₄O₂.₃ on 4H-SiC", "family": "amorphous insulators on GaN and silicon carbide", "design": {"channel": "4H-SiC", "host": "Ta", "guest": "Zr", "share": 0.4, "nitrogen": 0}, "what": "one periodic stack of amorphous Ta₀.₆Zr₀.₄O₂.₃ and 4H-SiC(0001), with two interfaces", "formula": "Ta18Zr12C120H24O81Si120", "method": "Quenched from the melt with the learned potential PET-MAD, and partly relaxed in r²SCAN with the channel's inner planes held. The barriers use this stack's line-up, HSE06 edges for the channel, and dielectric-dependent PBE0 edges for the vibrating glass. The channel is two mirrored halves, whose backs are capped with hydrogen and face each other across a gap.", "check_against_measurements": {"summary": "Barriers for holes were compared with 18 photoemission values from three groups, mostly of simple oxides on GaN. A change of insulator within one group's values was 0.63 eV off, against 1.03 eV for predicting no change, but among the metal oxides alone it was hardly better than predicting no change. Barriers for electrons failed the same check (1.6 eV off, no better than no change), and oxynitrides, the interface's own dipole and the other properties are unchecked.", "properties": {"barrier for holes": {"bar": "missed, with an error in a change of 0.63 eV, where 0.5 was allowed and predicting no change gives 1.03", "least_change_taken_as_resolved": "0.65 eV"}}, "failed": {"barrier for electrons": "an error in a change of 1.63 eV, against a bar of 0.50 and 1.60 for predicting no change"}}, "known_limit": "Against 12 measured cases on GaN and SiC, ten of this method's conduction edges were within about 0.8 eV, as often high as low. MgO's was about 3 eV too low, and that of an oxide of Al and Ti 1.5 eV too high. So a change in the barrier for electrons between insulators was no better than predicting none.", "caveats": ["By our own rule, a cell is partly crystallised if its cations' strongest Bragg peak is over half a perfect crystal's. Glassy ones have 0.15 to 0.4 of it, and some lie between.", "The hybrid's gaps of these glasses can miss those of real films by about 2 eV either way. Silica's is 9.9 eV against a measured 8.9 (Afanas'ev and Stesmans, 2000), and MgO's barriers on GaN are 2.3 eV for holes and 0.1 for electrons, against a measured 1.2 and 2.8 (Supardan and colleagues, 2019)."], "quench_ps": 13.8, "partly_crystallised": false, "strongest_bragg_peak_of_the_cations": 0.35, "barriers_ev": {"electrons": 0.16, "holes": 2.188}, "r2scan_gap_at_one_k_point_ev": 2.024, "largest_force_left_ev_angstrom": 0.058, "structure_from_learned_potential": {"lattice_angstrom": [[9.228, 5.328, 0.0], [-9.228, 5.328, 0.0], [0.0, 0.0, 45.674]], "sites_fractional": [["Si", 0.0011, 0.5035, 0.6001], ["Si", 0.1654, 0.8333, 0.601], ["Si", 0.9951, 0.0, 0.5997], ["Si", 0.1676, 0.3351, 0.6002], ["Si", 0.3298, 0.6677, 0.5987], ["Si", 0.3343, 0.171, 0.5994], ["Si", 0.4984, 0.5048, 0.5998], ["Si", 0.6617, 0.8376, 0.5987], ["Si", 0.4997, 0.0088, 0.6005], ["Si", 0.6679, 0.3376, 0.5979], ["Si", 0.8313, 0.6688, 0.6017], ["Si", 0.8291, 0.1654, 0.6003], ["C", 0.1654, 0.6688, 0.5854], ["C", 0.3311, 0.0026, 0.5869], ["C", 0.1649, 0.1673, 0.5867], ["C", 0.3318, 0.5015, 0.5857], ["C", 0.4957, 0.838, 0.5862], ["C", 0.4998, 0.3383, 0.5858], ["C", 0.6656, 0.6699, 0.5869], ["C", 0.8305, 0.001, 0.5854], ["C", 0.6666, 0.1698, 0.5855], ["C", 0.8346, 0.5049, 0.5865], ["C", 0.9984, 0.834, 0.5873], ["C", 0.9991, 0.3336, 0.5875], ["Si", 0.1664, 0.6671, 0.5447], ["Si", 0.3328, 0.0001, 0.5452], ["Si", 0.1662, 0.1666, 0.545], ["Si", 0.3329, 0.5, 0.5447], ["Si", 0.4991, 0.8346, 0.5449], ["Si", 0.4998, 0.3343, 0.5447], ["Si", 0.6668, 0.6671, 0.5452], ["Si", 0.8328, 0.0002, 0.5446], ["Si", 0.6667, 0.1667, 0.5446], ["Si", 0.834, 0.5014, 0.5451], ["Si", 0.9996, 0.833, 0.5455], ["Si", 0.9999, 0.3333, 0.5454], ["C", 0.1667, 0.5, 0.5312], ["C", 0.3333, 0.8333, 0.5312], ["C", 0.1667, 1.0, 0.5312], ["C", 0.3333, 0.3333, 0.5312], ["C", 0.5, 0.6667, 0.5312], ["C", 0.5, 0.1667, 0.5312], ["C", 0.6667, 0.5, 0.5312], ["C", 0.8333, 0.8333, 0.5312], ["C", 0.6667, 1.0, 0.5312], ["C", 0.8333, 0.3333, 0.5312], ["C", 0.0, 0.6667, 0.5312], ["C", 0.0, 0.1667, 0.5312], ["Si", 0.1667, 0.5, 0.4897], ["Si", 0.3333, 0.8333, 0.4897], ["Si", 0.1667, 1.0, 0.4897], ["Si", 0.3333, 0.3333, 0.4897], ["Si", 0.5, 0.6667, 0.4897], ["Si", 0.5, 0.1667, 0.4897], ["Si", 0.6667, 0.5, 0.4897], ["Si", 0.8333, 0.8333, 0.4897], ["Si", 0.6667, 1.0, 0.4897], ["Si", 0.8333, 0.3333, 0.4897], ["Si", 0.0, 0.6667, 0.4897], ["Si", 0.0, 0.1667, 0.4897], ["C", 0.1667, 0.6667, 0.4759], ["C", 0.3333, 0.0, 0.4759], ["C", 0.1667, 0.1667, 0.4759], ["C", 0.3333, 0.5, 0.4759], ["C", 0.5, 0.8333, 0.4759], ["C", 0.5, 0.3333, 0.4759], ["C", 0.6667, 0.6667, 0.4759], ["C", 0.8333, 0.0, 0.4759], ["C", 0.6667, 0.1667, 0.4759], ["C", 0.8333, 0.5, 0.4759], ["C", 0.0, 0.8333, 0.4759], ["C", 0.0, 0.3333, 0.4759], ["Si", 0.1667, 0.6667, 0.4346], ["Si", 0.3333, 0.0, 0.4346], ["Si", 0.1667, 0.1667, 0.4346], ["Si", 0.3333, 0.5, 0.4346], ["Si", 0.5, 0.8333, 0.4346], ["Si", 0.5, 0.3333, 0.4346], ["Si", 0.6667, 0.6667, 0.4346], ["Si", 0.8333, 0.0, 0.4346], ["Si", 0.6667, 0.1667, 0.4346], ["Si", 0.8333, 0.5, 0.4346], ["Si", 0.0, 0.8333, 0.4346], ["Si", 0.0, 0.3333, 0.4346], ["C", 1.0, 0.5, 0.421], ["C", 0.1667, 0.8333, 0.421], ["C", 0.0, 0.0, 0.421], ["C", 0.1667, 0.3333, 0.421], ["C", 0.3333, 0.6667, 0.421], ["C", 0.3333, 0.1667, 0.421], ["C", 0.5, 0.5, 0.421], ["C", 0.6667, 0.8333, 0.421], ["C", 0.5, 1.0, 0.421], ["C", 0.6667, 0.3333, 0.421], ["C", 0.8333, 0.6667, 0.421], ["C", 0.8333, 0.1667, 0.421], ["Si", 1.0, 0.5, 0.3795], ["Si", 0.1667, 0.8333, 0.3795], ["Si", 0.0, 0.0, 0.3795], ["Si", 0.1667, 0.3333, 0.3795], ["Si", 0.3333, 0.6667, 0.3795], ["Si", 0.3333, 0.1667, 0.3795], ["Si", 0.5, 0.5, 0.3795], ["Si", 0.6667, 0.8333, 0.3795], ["Si", 0.5, 1.0, 0.3795], ["Si", 0.6667, 0.3333, 0.3795], ["Si", 0.8333, 0.6667, 0.3795], ["Si", 0.8333, 0.1667, 0.3795], ["C", 0.1667, 0.6667, 0.3657], ["C", 0.3333, 0.0, 0.3657], ["C", 0.1667, 0.1667, 0.3657], ["C", 0.3333, 0.5, 0.3657], ["C", 0.5, 0.8333, 0.3657], ["C", 0.5, 0.3333, 0.3657], ["C", 0.6667, 0.6667, 0.3657], ["C", 0.8333, 0.0, 0.3657], ["C", 0.6667, 0.1667, 0.3657], ["C", 0.8333, 0.5, 0.3657], ["C", 0.0, 0.8333, 0.3657], ["C", 0.0, 0.3333, 0.3657], ["H", 0.1667, 0.6667, 0.3423], ["H", 0.3333, 0.0, 0.3423], ["H", 0.1667, 0.1667, 0.3423], ["H", 0.3333, 0.5, 0.3423], ["H", 0.5, 0.8333, 0.3423], ["H", 0.5, 0.3333, 0.3423], ["H", 0.6667, 0.6667, 0.3423], ["H", 0.8333, 0.0, 0.3423], ["H", 0.6667, 0.1667, 0.3423], ["H", 0.8333, 0.5, 0.3423], ["H", 0.0, 0.8333, 0.3423], ["H", 0.0, 0.3333, 0.3423], ["Si", 0.0, 0.5029, 0.0005], ["Si", 0.1668, 0.8357, 0.9996], ["Si", 0.9987, 0.0024, 0.0001], ["Si", 0.1664, 0.3377, 0.0004], ["Si", 0.3313, 0.6683, 0.9998], ["Si", 0.332, 0.1717, 0.9998], ["Si", 0.4988, 0.5008, 0.9988], ["Si", 0.6648, 0.8321, 0.9994], ["Si", 0.4976, 0.9998, 0.0001], ["Si", 0.6676, 0.3346, 0.9995], ["Si", 0.8333, 0.6689, 0.0001], ["Si", 0.8305, 0.1698, 0.9979], ["C", 0.166, 0.6693, 0.0141], ["C", 0.3318, 0.0031, 0.0132], ["C", 0.1652, 0.1699, 0.0138], ["C", 0.3337, 0.5029, 0.0138], ["C", 0.4987, 0.8336, 0.0136], ["C", 0.5009, 0.3356, 0.0133], ["C", 0.6655, 0.6665, 0.0134], ["C", 0.8309, 0.0022, 0.0127], ["C", 0.6646, 0.1665, 0.0134], ["C", 0.8333, 0.5016, 0.0139], ["C", 0.0008, 0.8361, 0.0137], ["C", 0.9982, 0.3345, 0.0134], ["Si", 0.1665, 0.6671, 0.0552], ["Si", 0.333, 0.0007, 0.0548], ["Si", 0.1664, 0.1673, 0.055], ["Si", 0.3336, 0.5007, 0.055], ["Si", 0.4998, 0.8332, 0.0549], ["Si", 0.5004, 0.3339, 0.0547], ["Si", 0.6662, 0.6663, 0.0548], ["Si", 0.8327, 0.0007, 0.0545], ["Si", 0.6664, 0.1665, 0.0547], ["Si", 0.8332, 0.5002, 0.055], ["Si", 0.0003, 0.8338, 0.0549], ["Si", 0.9994, 0.3332, 0.0548], ["C", 0.1667, 0.5, 0.0688], ["C", 0.3333, 0.8333, 0.0688], ["C", 0.1667, 1.0, 0.0688], ["C", 0.3333, 0.3333, 0.0688], ["C", 0.5, 0.6667, 0.0688], ["C", 0.5, 0.1667, 0.0688], ["C", 0.6667, 0.5, 0.0688], ["C", 0.8333, 0.8333, 0.0688], ["C", 0.6667, 1.0, 0.0688], ["C", 0.8333, 0.3333, 0.0688], ["C", 0.0, 0.6667, 0.0688], ["C", 0.0, 0.1667, 0.0688], ["Si", 0.1667, 0.5, 0.1103], ["Si", 0.3333, 0.8333, 0.1103], ["Si", 0.1667, 1.0, 0.1103], ["Si", 0.3333, 0.3333, 0.1103], ["Si", 0.5, 0.6667, 0.1103], ["Si", 0.5, 0.1667, 0.1103], ["Si", 0.6667, 0.5, 0.1103], ["Si", 0.8333, 0.8333, 0.1103], ["Si", 0.6667, 1.0, 0.1103], ["Si", 0.8333, 0.3333, 0.1103], ["Si", 0.0, 0.6667, 0.1103], ["Si", 0.0, 0.1667, 0.1103], ["C", 0.1667, 0.6667, 0.1241], ["C", 0.3333, 0.0, 0.1241], ["C", 0.1667, 0.1667, 0.1241], ["C", 0.3333, 0.5, 0.1241], ["C", 0.5, 0.8333, 0.1241], ["C", 0.5, 0.3333, 0.1241], ["C", 0.6667, 0.6667, 0.1241], ["C", 0.8333, 0.0, 0.1241], ["C", 0.6667, 0.1667, 0.1241], ["C", 0.8333, 0.5, 0.1241], ["C", 0.0, 0.8333, 0.1241], ["C", 0.0, 0.3333, 0.1241], ["Si", 0.1667, 0.6667, 0.1654], ["Si", 0.3333, 0.0, 0.1654], ["Si", 0.1667, 0.1667, 0.1654], ["Si", 0.3333, 0.5, 0.1654], ["Si", 0.5, 0.8333, 0.1654], ["Si", 0.5, 0.3333, 0.1654], ["Si", 0.6667, 0.6667, 0.1654], ["Si", 0.8333, 0.0, 0.1654], ["Si", 0.6667, 0.1667, 0.1654], ["Si", 0.8333, 0.5, 0.1654], ["Si", 0.0, 0.8333, 0.1654], ["Si", 0.0, 0.3333, 0.1654], ["C", 1.0, 0.5, 0.179], ["C", 0.1667, 0.8333, 0.179], ["C", 0.0, 0.0, 0.179], ["C", 0.1667, 0.3333, 0.179], ["C", 0.3333, 0.6667, 0.179], ["C", 0.3333, 0.1667, 0.179], ["C", 0.5, 0.5, 0.179], ["C", 0.6667, 0.8333, 0.179], ["C", 0.5, 1.0, 0.179], ["C", 0.6667, 0.3333, 0.179], ["C", 0.8333, 0.6667, 0.179], ["C", 0.8333, 0.1667, 0.179], ["Si", 1.0, 0.5, 0.2205], ["Si", 0.1667, 0.8333, 0.2205], ["Si", 0.0, 0.0, 0.2205], ["Si", 0.1667, 0.3333, 0.2205], ["Si", 0.3333, 0.6667, 0.2205], ["Si", 0.3333, 0.1667, 0.2205], ["Si", 0.5, 0.5, 0.2205], ["Si", 0.6667, 0.8333, 0.2205], ["Si", 0.5, 1.0, 0.2205], ["Si", 0.6667, 0.3333, 0.2205], ["Si", 0.8333, 0.6667, 0.2205], ["Si", 0.8333, 0.1667, 0.2205], ["C", 0.1667, 0.6667, 0.2343], ["C", 0.3333, 0.0, 0.2343], ["C", 0.1667, 0.1667, 0.2343], ["C", 0.3333, 0.5, 0.2343], ["C", 0.5, 0.8333, 0.2343], ["C", 0.5, 0.3333, 0.2343], ["C", 0.6667, 0.6667, 0.2343], ["C", 0.8333, 0.0, 0.2343], ["C", 0.6667, 0.1667, 0.2343], ["C", 0.8333, 0.5, 0.2343], ["C", 0.0, 0.8333, 0.2343], ["C", 0.0, 0.3333, 0.2343], ["H", 0.1667, 0.6667, 0.2577], ["H", 0.3333, 0.0, 0.2577], ["H", 0.1667, 0.1667, 0.2577], ["H", 0.3333, 0.5, 0.2577], ["H", 0.5, 0.8333, 0.2577], ["H", 0.5, 0.3333, 0.2577], ["H", 0.6667, 0.6667, 0.2577], ["H", 0.8333, 0.0, 0.2577], ["H", 0.6667, 0.1667, 0.2577], ["H", 0.8333, 0.5, 0.2577], ["H", 0.0, 0.8333, 0.2577], ["H", 0.0, 0.3333, 0.2577], ["O", 0.337, 0.2113, 0.7412], ["O", 0.2049, 0.1965, 0.6896], ["Ta", 0.7531, 0.2805, 0.7674], ["Ta", 0.4173, 0.9173, 0.7179], ["O", 0.6107, 0.3281, 0.7507], ["Ta", 0.7457, 0.2381, 0.8341], ["O", 0.3594, 0.0082, 0.9106], ["O", 0.2519, 0.9964, 0.7893], ["O", 0.18, 0.4492, 0.7426], ["O", 0.1107, 0.5855, 0.8346], ["O", 0.49, 0.2894, 0.6839], ["Zr", 0.8388, 0.0056, 0.6629], ["O", 0.2805, 0.0837, 0.8649], ["O", 0.8139, 0.1449, 0.6358], ["O", 0.4416, 0.5883, 0.8347], ["O", 0.3198, 0.4925, 0.9177], ["O", 0.5067, 0.0414, 0.636], ["O", 0.0701, 0.0695, 0.8176], ["O", 0.9728, 0.9311, 0.6921], ["Zr", 0.8575, 0.0235, 0.8174], ["O", 0.7711, 0.1362, 0.7961], ["O", 0.6503, 0.2026, 0.9075], ["O", 0.1428, 0.363, 0.7993], ["O", 0.2061, 0.368, 0.8544], ["O", 0.8257, 0.1857, 0.9624], ["Ta", 0.469, 0.1803, 0.8831], ["O", 0.3273, 0.6604, 0.6348], ["Ta", 0.3481, 0.6299, 0.7524], ["Ta", 0.7942, 0.3127, 0.9333], ["Zr", 0.6228, 0.7793, 0.9219], ["O", 0.479, 0.983, 0.9645], ["O", 0.3261, 0.1889, 0.9644], ["O", 0.8238, 0.6674, 0.6378], ["Ta", 0.2329, 0.5101, 0.8269], ["O", 0.0064, 0.5074, 0.9643], ["O", 0.0797, 0.4861, 0.6924], ["O", 0.4766, 0.3185, 0.912], ["Zr", 0.8423, 0.7138, 0.6804], ["Zr", 0.2781, 0.2344, 0.8407], ["O", 0.7216, 0.5727, 0.711], ["O", 0.9288, 0.1711, 0.6906], ["O", 0.4986, 0.8012, 0.7348], ["Zr", 0.5281, 0.4217, 0.7225], ["O", 0.0504, 0.8698, 0.7472], ["Ta", 0.927, 0.5838, 0.825], ["Ta", 0.345, 0.3326, 0.9358], ["O", 0.8619, 0.406, 0.7994], ["O", 0.6476, 0.8426, 0.6345], ["Ta", 0.3466, 0.8656, 0.9347], ["O", 0.1669, 0.8195, 0.6365], ["Ta", 0.0375, 0.8855, 0.7945], ["O", 0.8444, 0.4953, 0.9166], ["O", 0.4868, 0.5102, 0.6362], ["O", 0.7676, 0.3162, 0.684], ["Zr", 0.0287, 0.6679, 0.7392], ["Zr", 0.9966, 0.0158, 0.9224], ["Ta", 0.1321, 0.0335, 0.718], ["O", 0.1778, 0.1991, 0.9138], ["Zr", 0.1538, 0.6617, 0.6639], ["O", 0.7954, 0.9505, 0.9093], ["Ta", 0.1642, 0.498, 0.9354], ["O", 0.3171, 0.6678, 0.9639], ["O", 0.8552, 0.1626, 0.8488], ["O", 0.5721, 0.1304, 0.8542], ["O", 0.9988, 0.0049, 0.9647], ["O", 0.015, 0.6948, 0.6941], ["O", 0.8978, 0.4479, 0.7415], ["O", 0.3306, 0.6485, 0.7914], ["O", 0.7438, 0.5875, 0.8288], ["O", 0.7204, 0.8439, 0.84], ["O", 0.4201, 0.495, 0.689], ["Ta", 0.4214, 0.1588, 0.7759], ["O", 0.6809, 0.3345, 0.9641], ["O", 0.4704, 0.8238, 0.9129], ["O", 0.9799, 0.6725, 0.7838], ["O", 0.6645, 0.3339, 0.6335], ["O", 0.3615, 0.7584, 0.685], ["O", 0.1736, 0.6747, 0.919], ["O", 0.1728, 0.8316, 0.9632], ["O", 0.3531, 0.279, 0.7966], ["O", 0.8, 0.186, 0.7391], ["O", 0.6976, 0.7965, 0.6828], ["O", 0.8629, 0.8787, 0.7878], ["O", 0.8313, 0.4213, 0.8525], ["O", 0.0184, 0.7916, 0.8312], ["Ta", 0.6278, 0.6477, 0.8488], ["Zr", 0.2185, 0.3045, 0.764], ["O", 0.35, 0.1937, 0.6355], ["O", 0.6563, 0.8181, 0.9642], ["O", 0.8441, 0.6752, 0.9648], ["O", 0.994, 0.3576, 0.918], ["O", 0.0023, 0.8434, 0.9104], ["Zr", 0.9809, 0.6814, 0.9343], ["Ta", 0.3281, 0.3243, 0.6617], ["Ta", 0.9156, 0.3238, 0.7067], ["O", 0.4365, 0.5031, 0.7512], ["O", 0.4844, 0.4889, 0.9632], ["O", 0.1912, 0.334, 0.6364], ["O", 0.2362, 0.7301, 0.7395], ["O", 0.4823, 0.3345, 0.8559], ["Ta", 0.5848, 0.1993, 0.6645], ["O", 0.4721, 0.0401, 0.7513], ["O", 0.5885, 0.2138, 0.7996], ["O", 0.0671, 0.1249, 0.7457], ["Zr", 0.4923, 0.6898, 0.6653], ["O", 0.5609, 0.0471, 0.6922], ["O", 0.2684, 0.9661, 0.7077], ["O", 0.0159, 0.5154, 0.6354], ["O", 0.6288, 0.6467, 0.889], ["O", 0.9771, 0.9976, 0.6354], ["O", 0.1757, 0.3553, 0.9643]]}, "structure_after_r2scan": {"lattice_angstrom": [[9.228, 5.328, 0.0], [-9.228, 5.328, 0.0], [0.0, 0.0, 45.674]], "sites_fractional": [["Si", 0.003, 0.4999, 0.6009], ["Si", 0.1673, 0.8302, 0.601], ["Si", 0.9962, 0.9971, 0.5997], ["Si", 0.1695, 0.3307, 0.6009], ["Si", 0.3323, 0.6639, 0.5986], ["Si", 0.3353, 0.1656, 0.5983], ["Si", 0.4997, 0.4991, 0.5989], ["Si", 0.6629, 0.8325, 0.5989], ["Si", 0.5004, 0.0034, 0.6004], ["Si", 0.6698, 0.3329, 0.5988], ["Si", 0.8325, 0.665, 0.6014], ["Si", 0.8273, 0.1606, 0.6015], ["C", 0.1667, 0.665, 0.5858], ["C", 0.3322, 0.9979, 0.5865], ["C", 0.1658, 0.164, 0.5866], ["C", 0.3323, 0.497, 0.5857], ["C", 0.4977, 0.8342, 0.5862], ["C", 0.5024, 0.3338, 0.5858], ["C", 0.6667, 0.6661, 0.5866], ["C", 0.831, 0.9984, 0.586], ["C", 0.6672, 0.1659, 0.5856], ["C", 0.8359, 0.5009, 0.5869], ["C", 0.9998, 0.8314, 0.5875], ["C", 0.9994, 0.3291, 0.5887], ["Si", 0.1665, 0.6665, 0.5448], ["Si", 0.3329, 0.9991, 0.545], ["Si", 0.1662, 0.1662, 0.545], ["Si", 0.3326, 0.499, 0.5446], ["Si", 0.4994, 0.834, 0.5449], ["Si", 0.5007, 0.3337, 0.5446], ["Si", 0.667, 0.6665, 0.545], ["Si", 0.8327, 0.9999, 0.5449], ["Si", 0.6669, 0.1662, 0.5448], ["Si", 0.8342, 0.5006, 0.5452], ["Si", 0.9999, 0.8327, 0.5455], ["Si", 0.9998, 0.3322, 0.5458], ["C", 0.1667, 0.5, 0.5312], ["C", 0.3333, 0.8333, 0.5312], ["C", 0.1667, 1.0, 0.5312], ["C", 0.3333, 0.3333, 0.5312], ["C", 0.5, 0.6667, 0.5312], ["C", 0.5, 0.1667, 0.5312], ["C", 0.6667, 0.5, 0.5312], ["C", 0.8333, 0.8333, 0.5312], ["C", 0.6667, 1.0, 0.5312], ["C", 0.8333, 0.3333, 0.5312], ["C", 0.0, 0.6667, 0.5312], ["C", 0.0, 0.1667, 0.5312], ["Si", 0.1667, 0.5, 0.4897], ["Si", 0.3333, 0.8333, 0.4897], ["Si", 0.1667, 1.0, 0.4897], ["Si", 0.3333, 0.3333, 0.4897], ["Si", 0.5, 0.6667, 0.4897], ["Si", 0.5, 0.1667, 0.4897], ["Si", 0.6667, 0.5, 0.4897], ["Si", 0.8333, 0.8333, 0.4897], ["Si", 0.6667, 1.0, 0.4897], ["Si", 0.8333, 0.3333, 0.4897], ["Si", 0.0, 0.6667, 0.4897], ["Si", 0.0, 0.1667, 0.4897], ["C", 0.1667, 0.6667, 0.4759], ["C", 0.3333, 0.0, 0.4759], ["C", 0.1667, 0.1667, 0.4759], ["C", 0.3333, 0.5, 0.4759], ["C", 0.5, 0.8333, 0.4759], ["C", 0.5, 0.3333, 0.4759], ["C", 0.6667, 0.6667, 0.4759], ["C", 0.8333, 0.0, 0.4759], ["C", 0.6667, 0.1667, 0.4759], ["C", 0.8333, 0.5, 0.4759], ["C", 0.0, 0.8333, 0.4759], ["C", 0.0, 0.3333, 0.4759], ["Si", 0.1667, 0.6667, 0.4346], ["Si", 0.3333, 0.0, 0.4346], ["Si", 0.1667, 0.1667, 0.4346], ["Si", 0.3333, 0.5, 0.4346], ["Si", 0.5, 0.8333, 0.4346], ["Si", 0.5, 0.3333, 0.4346], ["Si", 0.6667, 0.6667, 0.4346], ["Si", 0.8333, 0.0, 0.4346], ["Si", 0.6667, 0.1667, 0.4346], ["Si", 0.8333, 0.5, 0.4346], ["Si", 0.0, 0.8333, 0.4346], ["Si", 0.0, 0.3333, 0.4346], ["C", 1.0, 0.5, 0.421], ["C", 0.1667, 0.8333, 0.421], ["C", 0.0, 0.0, 0.421], ["C", 0.1667, 0.3333, 0.421], ["C", 0.3333, 0.6667, 0.421], ["C", 0.3333, 0.1667, 0.421], ["C", 0.5, 0.5, 0.421], ["C", 0.6667, 0.8333, 0.421], ["C", 0.5, 1.0, 0.421], ["C", 0.6667, 0.3333, 0.421], ["C", 0.8333, 0.6667, 0.421], ["C", 0.8333, 0.1667, 0.421], ["Si", 1.0, 0.5, 0.3795], ["Si", 0.1667, 0.8333, 0.3795], ["Si", 0.0, 0.0, 0.3795], ["Si", 0.1667, 0.3333, 0.3795], ["Si", 0.3333, 0.6667, 0.3795], ["Si", 0.3333, 0.1667, 0.3795], ["Si", 0.5, 0.5, 0.3795], ["Si", 0.6667, 0.8333, 0.3795], ["Si", 0.5, 1.0, 0.3795], ["Si", 0.6667, 0.3333, 0.3795], ["Si", 0.8333, 0.6667, 0.3795], ["Si", 0.8333, 0.1667, 0.3795], ["C", 0.1667, 0.6667, 0.3657], ["C", 0.3333, 0.0, 0.3657], ["C", 0.1667, 0.1667, 0.3657], ["C", 0.3333, 0.5, 0.3657], ["C", 0.5, 0.8333, 0.3657], ["C", 0.5, 0.3333, 0.3657], ["C", 0.6667, 0.6667, 0.3657], ["C", 0.8333, 0.0, 0.3657], ["C", 0.6667, 0.1667, 0.3657], ["C", 0.8333, 0.5, 0.3657], ["C", 0.0, 0.8333, 0.3657], ["C", 0.0, 0.3333, 0.3657], ["H", 0.1667, 0.6667, 0.3423], ["H", 0.3333, 0.0, 0.3423], ["H", 0.1667, 0.1667, 0.3423], ["H", 0.3333, 0.5, 0.3423], ["H", 0.5, 0.8333, 0.3423], ["H", 0.5, 0.3333, 0.3423], ["H", 0.6667, 0.6667, 0.3423], ["H", 0.8333, 0.0, 0.3423], ["H", 0.6667, 0.1667, 0.3423], ["H", 0.8333, 0.5, 0.3423], ["H", 0.0, 0.8333, 0.3423], ["H", 0.0, 0.3333, 0.3423], ["Si", 0.0008, 0.5014, 0.0009], ["Si", 0.1682, 0.8344, 0.9999], ["Si", 0.9986, 0.0005, 0.0001], ["Si", 0.1674, 0.3361, 0.0008], ["Si", 0.3318, 0.6668, 0.0006], ["Si", 0.3329, 0.1701, 0.0003], ["Si", 0.5003, 0.5005, 0.9985], ["Si", 0.6644, 0.8305, 1.0], ["Si", 0.4986, 0.9984, 0.0007], ["Si", 0.6684, 0.3339, 0.9999], ["Si", 0.8341, 0.6679, 0.0], ["Si", 0.8315, 0.1684, 0.9984], ["C", 0.1665, 0.6679, 0.0143], ["C", 0.3329, 0.0022, 0.0133], ["C", 0.1655, 0.1681, 0.0137], ["C", 0.335, 0.5016, 0.0137], ["C", 0.4989, 0.8325, 0.014], ["C", 0.5016, 0.3351, 0.0131], ["C", 0.6664, 0.6652, 0.0134], ["C", 0.8314, 0.0008, 0.0127], ["C", 0.6653, 0.1658, 0.0134], ["C", 0.834, 0.5009, 0.0138], ["C", 0.0016, 0.8349, 0.0135], ["C", 0.9994, 0.3335, 0.0135], ["Si", 0.1664, 0.6668, 0.0553], ["Si", 0.333, 0.0004, 0.0549], ["Si", 0.1662, 0.1669, 0.0551], ["Si", 0.3341, 0.5005, 0.055], ["Si", 0.4998, 0.8329, 0.0551], ["Si", 0.5006, 0.334, 0.0547], ["Si", 0.6663, 0.6658, 0.0548], ["Si", 0.8327, 0.0004, 0.0545], ["Si", 0.6664, 0.1662, 0.0548], ["Si", 0.8334, 0.5002, 0.055], ["Si", 0.0004, 0.8335, 0.0549], ["Si", 0.9996, 0.333, 0.0549], ["C", 0.1667, 0.5, 0.0688], ["C", 0.3333, 0.8333, 0.0688], ["C", 0.1667, 1.0, 0.0688], ["C", 0.3333, 0.3333, 0.0688], ["C", 0.5, 0.6667, 0.0688], ["C", 0.5, 0.1667, 0.0688], ["C", 0.6667, 0.5, 0.0688], ["C", 0.8333, 0.8333, 0.0688], ["C", 0.6667, 1.0, 0.0688], ["C", 0.8333, 0.3333, 0.0688], ["C", 0.0, 0.6667, 0.0688], ["C", 0.0, 0.1667, 0.0688], ["Si", 0.1667, 0.5, 0.1103], ["Si", 0.3333, 0.8333, 0.1103], ["Si", 0.1667, 1.0, 0.1103], ["Si", 0.3333, 0.3333, 0.1103], ["Si", 0.5, 0.6667, 0.1103], ["Si", 0.5, 0.1667, 0.1103], ["Si", 0.6667, 0.5, 0.1103], ["Si", 0.8333, 0.8333, 0.1103], ["Si", 0.6667, 1.0, 0.1103], ["Si", 0.8333, 0.3333, 0.1103], ["Si", 0.0, 0.6667, 0.1103], ["Si", 0.0, 0.1667, 0.1103], ["C", 0.1667, 0.6667, 0.1241], ["C", 0.3333, 0.0, 0.1241], ["C", 0.1667, 0.1667, 0.1241], ["C", 0.3333, 0.5, 0.1241], ["C", 0.5, 0.8333, 0.1241], ["C", 0.5, 0.3333, 0.1241], ["C", 0.6667, 0.6667, 0.1241], ["C", 0.8333, 0.0, 0.1241], ["C", 0.6667, 0.1667, 0.1241], ["C", 0.8333, 0.5, 0.1241], ["C", 0.0, 0.8333, 0.1241], ["C", 0.0, 0.3333, 0.1241], ["Si", 0.1667, 0.6667, 0.1654], ["Si", 0.3333, 0.0, 0.1654], ["Si", 0.1667, 0.1667, 0.1654], ["Si", 0.3333, 0.5, 0.1654], ["Si", 0.5, 0.8333, 0.1654], ["Si", 0.5, 0.3333, 0.1654], ["Si", 0.6667, 0.6667, 0.1654], ["Si", 0.8333, 0.0, 0.1654], ["Si", 0.6667, 0.1667, 0.1654], ["Si", 0.8333, 0.5, 0.1654], ["Si", 0.0, 0.8333, 0.1654], ["Si", 0.0, 0.3333, 0.1654], ["C", 1.0, 0.5, 0.179], ["C", 0.1667, 0.8333, 0.179], ["C", 0.0, 0.0, 0.179], ["C", 0.1667, 0.3333, 0.179], ["C", 0.3333, 0.6667, 0.179], ["C", 0.3333, 0.1667, 0.179], ["C", 0.5, 0.5, 0.179], ["C", 0.6667, 0.8333, 0.179], ["C", 0.5, 1.0, 0.179], ["C", 0.6667, 0.3333, 0.179], ["C", 0.8333, 0.6667, 0.179], ["C", 0.8333, 0.1667, 0.179], ["Si", 1.0, 0.5, 0.2205], ["Si", 0.1667, 0.8333, 0.2205], ["Si", 0.0, 0.0, 0.2205], ["Si", 0.1667, 0.3333, 0.2205], ["Si", 0.3333, 0.6667, 0.2205], ["Si", 0.3333, 0.1667, 0.2205], ["Si", 0.5, 0.5, 0.2205], ["Si", 0.6667, 0.8333, 0.2205], ["Si", 0.5, 1.0, 0.2205], ["Si", 0.6667, 0.3333, 0.2205], ["Si", 0.8333, 0.6667, 0.2205], ["Si", 0.8333, 0.1667, 0.2205], ["C", 0.1667, 0.6667, 0.2343], ["C", 0.3333, 0.0, 0.2343], ["C", 0.1667, 0.1667, 0.2343], ["C", 0.3333, 0.5, 0.2343], ["C", 0.5, 0.8333, 0.2343], ["C", 0.5, 0.3333, 0.2343], ["C", 0.6667, 0.6667, 0.2343], ["C", 0.8333, 0.0, 0.2343], ["C", 0.6667, 0.1667, 0.2343], ["C", 0.8333, 0.5, 0.2343], ["C", 0.0, 0.8333, 0.2343], ["C", 0.0, 0.3333, 0.2343], ["H", 0.1667, 0.6667, 0.2577], ["H", 0.3333, 0.0, 0.2577], ["H", 0.1667, 0.1667, 0.2577], ["H", 0.3333, 0.5, 0.2577], ["H", 0.5, 0.8333, 0.2577], ["H", 0.5, 0.3333, 0.2577], ["H", 0.6667, 0.6667, 0.2577], ["H", 0.8333, 0.0, 0.2577], ["H", 0.6667, 0.1667, 0.2577], ["H", 0.8333, 0.5, 0.2577], ["H", 0.0, 0.8333, 0.2577], ["H", 0.0, 0.3333, 0.2577], ["O", 0.3478, 0.1625, 0.7399], ["O", 0.2284, 0.1698, 0.6895], ["Ta", 0.7598, 0.2301, 0.7664], ["Ta", 0.4407, 0.8872, 0.7162], ["O", 0.6217, 0.2896, 0.7509], ["Ta", 0.7552, 0.1948, 0.8333], ["O", 0.3751, 0.0004, 0.9099], ["O", 0.2637, 0.9508, 0.7879], ["O", 0.1671, 0.3917, 0.7379], ["O", 0.1273, 0.557, 0.8316], ["O", 0.5176, 0.2558, 0.6837], ["Zr", 0.8415, 0.9929, 0.6642], ["O", 0.2964, 0.0769, 0.8641], ["O", 0.8011, 0.1355, 0.6376], ["O", 0.4432, 0.569, 0.837], ["O", 0.3253, 0.4906, 0.9181], ["O", 0.5096, 0.0294, 0.6361], ["O", 0.0722, 0.0215, 0.8173], ["O", 0.9782, 0.9149, 0.6911], ["Zr", 0.8488, 0.9557, 0.8174], ["O", 0.777, 0.0874, 0.7955], ["O", 0.6561, 0.2015, 0.9086], ["O", 0.1717, 0.3207, 0.798], ["O", 0.2035, 0.3318, 0.8527], ["O", 0.8283, 0.1848, 0.9628], ["Ta", 0.4787, 0.1694, 0.8845], ["O", 0.3336, 0.6548, 0.6346], ["Ta", 0.3468, 0.5848, 0.7476], ["Ta", 0.8002, 0.3143, 0.9344], ["Zr", 0.6045, 0.7303, 0.9252], ["O", 0.4815, 0.9787, 0.9649], ["O", 0.3294, 0.1872, 0.9647], ["O", 0.8263, 0.6614, 0.6375], ["Ta", 0.2466, 0.4795, 0.825], ["O", 0.0072, 0.5036, 0.9644], ["O", 0.0809, 0.5001, 0.6972], ["O", 0.4708, 0.3064, 0.911], ["Zr", 0.8445, 0.6955, 0.6803], ["Zr", 0.2722, 0.2016, 0.8368], ["O", 0.737, 0.5445, 0.7111], ["O", 0.9723, 0.1711, 0.6872], ["O", 0.5066, 0.7563, 0.7334], ["Zr", 0.5463, 0.3805, 0.7208], ["O", 0.069, 0.8321, 0.7448], ["Ta", 0.9351, 0.541, 0.8228], ["Ta", 0.3407, 0.3224, 0.9357], ["O", 0.8648, 0.3562, 0.7984], ["O", 0.6517, 0.8315, 0.6348], ["Ta", 0.354, 0.8554, 0.9356], ["O", 0.173, 0.8172, 0.6366], ["Ta", 0.0469, 0.8401, 0.7919], ["O", 0.8508, 0.4954, 0.9167], ["O", 0.4897, 0.4972, 0.6353], ["O", 0.7981, 0.2875, 0.6876], ["Zr", 0.0337, 0.6241, 0.7348], ["Zr", 0.9846, 0.0033, 0.9224], ["Ta", 0.1454, 0.9932, 0.7156], ["O", 0.1719, 0.1916, 0.9153], ["Zr", 0.1647, 0.6609, 0.663], ["O", 0.7774, 0.8987, 0.9111], ["Ta", 0.1666, 0.4937, 0.9358], ["O", 0.3176, 0.6645, 0.9644], ["O", 0.8389, 0.0938, 0.8489], ["O", 0.5832, 0.1274, 0.8551], ["O", 0.9973, 0.0008, 0.9646], ["O", 0.028, 0.6978, 0.6923], ["O", 0.9034, 0.4083, 0.7431], ["O", 0.3386, 0.5981, 0.7867], ["O", 0.7581, 0.5358, 0.8316], ["O", 0.7242, 0.7722, 0.8378], ["O", 0.4369, 0.4708, 0.6879], ["Ta", 0.4314, 0.1135, 0.7748], ["O", 0.6836, 0.3348, 0.9643], ["O", 0.4734, 0.8049, 0.9153], ["O", 0.9842, 0.6297, 0.7812], ["O", 0.6776, 0.3256, 0.6346], ["O", 0.3665, 0.7235, 0.6855], ["O", 0.1762, 0.6697, 0.9194], ["O", 0.1768, 0.8279, 0.9634], ["O", 0.3659, 0.2351, 0.7946], ["O", 0.8314, 0.1523, 0.7386], ["O", 0.7037, 0.7789, 0.6831], ["O", 0.8744, 0.836, 0.7846], ["O", 0.8642, 0.3768, 0.8512], ["O", 0.0293, 0.7494, 0.8287], ["Ta", 0.6133, 0.5694, 0.8513], ["Zr", 0.2317, 0.2618, 0.7612], ["O", 0.3491, 0.1812, 0.6341], ["O", 0.6502, 0.8114, 0.9649], ["O", 0.8451, 0.6728, 0.9644], ["O", 0.9976, 0.3524, 0.9186], ["O", 0.0182, 0.8477, 0.9111], ["Zr", 0.9868, 0.6816, 0.9348], ["Ta", 0.3306, 0.3045, 0.6608], ["Ta", 0.9589, 0.3067, 0.7104], ["O", 0.4304, 0.4502, 0.7472], ["O", 0.4893, 0.492, 0.9621], ["O", 0.1949, 0.3265, 0.6376], ["O", 0.2443, 0.6944, 0.7393], ["O", 0.4883, 0.344, 0.8536], ["Ta", 0.629, 0.1832, 0.6641], ["O", 0.5048, 0.0085, 0.7501], ["O", 0.5949, 0.1646, 0.7992], ["O", 0.0805, 0.0802, 0.7436], ["Zr", 0.5013, 0.6679, 0.6638], ["O", 0.5895, 0.0085, 0.6903], ["O", 0.2934, 0.934, 0.7059], ["O", 0.0216, 0.5109, 0.6364], ["O", 0.6274, 0.6068, 0.8902], ["O", 0.9774, 0.9963, 0.6354], ["O", 0.179, 0.353, 0.9645]]}, "definitions": "The barrier for holes is the channel's valence edge less the insulator's, and that for electrons is the insulator's conduction edge less the channel's. By our own rule, the glass's valence edge passes over one filled level for every 20 anions, which in oxides usually puts it 0.2 to 0.7 eV under the highest, and with nitrogen can put it further. Its conduction edge passes over up to as many empty levels that are spread over fewer than ten atoms.", "run_times": ["r²SCAN and HSE06 on the channel's crystal (8 atoms): 8 s on 16 vCPUs (Intel Xeon).", "melt, quench and vibrations of the glass with PET-MAD, 6 runs (99 atoms): 1,758 to 2,033 s each on 4 vCPUs (AMD EPYC).", "r²SCAN relaxation of the glass in the DFT code, 6 runs (99 atoms): 160 to 727 s each on 16 vCPUs (AMD EPYC, Intel Xeon).", "levels of the glass in the DFT code, once with HSE06 and twice with dielectric-dependent PBE0, 6 runs (99 atoms): 276 to 419 s each on 16 vCPUs (AMD EPYC, Intel Xeon).", "melt and quench of the insulator on the channel with PET-MAD, 10 runs (279 atoms): 811 to 1,523 s each on 16 vCPUs (AMD EPYC).", "r²SCAN relaxation of the stack in the DFT code, 10 runs (375 atoms): 249 to 514 s each on 16 vCPUs (Intel Xeon)."]}